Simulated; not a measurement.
{"formula": "YPdBi", "space_group": "F-43m", "property": "Bader charges", "method": {"name": "r²SCAN, with Bader's analysis of the density", "program": "our DFT code", "known_error": "In our tests on over 100 crystals, our DFT code's and VASP's mean charges of an element differed by 0.01 e in the median, and by about 0.3 e at most, in perchlorates, where our DFT code's match a calculation with all the electrons."}, "notes": ["A Bader charge is not an oxidation state: in a salt it's usually smaller, and in an alloy it also counts how the atoms share the space.", "Our own script averages the atoms' charges, and gives any maximum of the density on a bond between two like atoms of a non-metal or metalloid to those atoms.", "The values leave out spin–orbit coupling.", "The remaining notes are on the crystal's structure and ground state.", "The ground state's two gaps alone don't show whether spin–orbit coupling has inverted the bands.", "Without spin–orbit coupling, the gap in r²SCAN of a compound of Pb, Bi or Po can be far wider than the real one, as it is in PbTe and Bi₂Te₃.", "With spin–orbit coupling a gap in r²SCAN is usually too narrow, unless the bands are inverted, so it needn't be nearer the real one than the gap without."], "values": {"mean_charges_e": {"Y": 1.72, "Pd": -1.11, "Bi": -0.62}, "mean_basin_volumes_Å3": {"Y": 16.5, "Pd": 24.3, "Bi": 33.9}}, "structure": {"cell": {"a": 6.686}, "sites": [["Y", "4a", 0, 0, 0], ["Pd", "4c", 0.25, 0.25, 0.25], ["Bi", "4b", 0.5, 0.5, 0.5]], "relaxed_in": "r²SCAN", "starting_structure": "a calculated one from the Materials Project"}, "ground_state": {"method": "r²SCAN", "program": "our DFT code", "energy_above_hull_meV_per_atom": 0, "magnetic_order": "none"}, "run_times": {"this_property": ["Our DFT code, r²SCAN single point with Bader charges (3 atoms, 8×8×8 k-mesh): 5 s on 4 vCPUs (Intel Xeon)."]}}